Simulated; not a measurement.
{"formula": "Ca3CuRhO6", "space_group": "C2/c", "property": "phonon spectrum", "method": {"name": "harmonic phonons by finite displacements in r²SCAN", "program": "The DFT code for the forces and phonopy 4.13 for the interpolation, with our own scripts for the force constants and sums", "known_error": "In our tests of r²SCAN on magnetic insulators, mostly with a U, the highest optical frequency at Γ, without any longitudinal shift, was typically 1% from the measured one and at worst 35% (17 crystals), and the entropy, which lacks the spins' part, up to 22% too low (4)."}, "notes": ["The force constants are from frozen waves at 6 distinct wavevectors, on a superlattice that is at least 12 Å across.", "The sums over the modes are given whether or not the crystal survives to each temperature, and leave out anharmonicity, thermal expansion and the spins' part.", "The forces are those of its calculated ferrimagnetic order at 0 K.", "An instability between the calculated wavevectors could be missed, as could a weak one to a uniform strain.", "The Debye temperature is that of a Debye spectrum with the same mean frequency, and can lie far from the usual one, which rests on the sound waves.", "The dispersion's lines are in the reciprocal axes of the conventional cell, and run from Γ up to the wave that doubles the primitive cell. A point with * is interpolated, which is least sure for the lowest branches, and can make a real mode imaginary. Without the LO–TO splitting, its longitudinal modes may be too low at ζ = 0, and any interpolated point is less sure.", "Wavevectors q are in the reciprocal axes of the conventional cell.", "The remaining notes are on the crystal's structure and ground state.", "r²SCAN binds monovalent Cu in oxides too weakly against divalent Cu and the metal, by about 0.1 eV for each Cu atom in our test against measurement. So it makes Cu₂O unstable against CuO and Cu, though the real one is stable.", "r²SCAN can choose the wrong magnetic order, or give one to a crystal that really has none."], "caution": "Some of these results are doubtful; see the notes after them.", "values": {"has_imaginary_modes": false, "highest_frequency_cm-1": 642, "optical_frequencies_at_gamma_cm-1": [111, 120, 124, 128, 148, 154, 155, 159, 162, 163, 175, 177, 178, 188, 189, 192, 196, 198, 199, 221, 230, 234, 237, 238, 252, 253, 261, 263, 275, 275, 281, 301, 302, 314, 329, 337, 343, 346, 352, 354, 362, 388, 398, 404, 405, 409, 423, 458, 459, 462, 494, 518, 521, 535, 545, 546, 564, 575, 578, 581, 589, 604, 642], "frequencies_at_zone_boundary_cm-1": {"q = (1/2, 1/2, 0)": [67, 77, 91, 92, 105, 116, 124, 135, 149, 154, 164, 170, 172, 175, 180, 185, 190, 192, 195, 198, 199, 208, 211, 216, 218, 228, 240, 242, 254, 261, 265, 275, 286, 291, 294, 300, 319, 329, 338, 339, 358, 361, 365, 376, 381, 389, 394, 400, 416, 422, 457, 457, 471, 482, 524, 529, 543, 544, 553, 565, 570, 572, 589, 596, 629, 634], "q = (1, 0, 0)": [75, 75, 91, 112, 119, 124, 127, 132, 144, 153, 165, 166, 167, 168, 179, 179, 189, 190, 199, 204, 211, 211, 216, 222, 231, 231, 234, 238, 251, 252, 268, 268, 274, 279, 295, 303, 309, 317, 342, 354, 363, 364, 370, 373, 383, 389, 395, 396, 412, 429, 455, 463, 465, 478, 529, 531, 536, 536, 563, 567, 567, 580, 599, 608, 618, 637], "q = (1/2, 1/2, 1/2)": [79, 98, 101, 113, 114, 125, 128, 142, 144, 149, 153, 167, 171, 173, 181, 181, 185, 192, 202, 209, 215, 215, 221, 222, 230, 233, 233, 238, 246, 251, 258, 265, 277, 282, 288, 294, 303, 334, 337, 338, 351, 362, 374, 378, 384, 386, 388, 395, 428, 446, 448, 466, 468, 468, 521, 522, 541, 543, 562, 569, 576, 583, 596, 609, 621, 633], "q = (0, 0, 1/2)": [81, 81, 99, 99, 127, 127, 142, 142, 150, 150, 161, 161, 164, 164, 178, 178, 185, 185, 198, 198, 204, 204, 222, 222, 231, 231, 234, 234, 259, 259, 274, 274, 282, 282, 299, 299, 310, 310, 322, 322, 359, 359, 371, 371, 390, 390, 393, 393, 437, 437, 451, 451, 476, 476, 531, 531, 540, 540, 566, 566, 573, 573, 589, 589, 628, 628], "q = (1, 0, 1/2)": [102, 102, 119, 119, 134, 134, 140, 140, 151, 151, 154, 154, 164, 164, 171, 171, 181, 181, 202, 202, 209, 209, 228, 228, 233, 233, 233, 233, 246, 246, 263, 263, 287, 287, 297, 297, 305, 305, 338, 338, 365, 365, 370, 370, 382, 382, 390, 390, 440, 440, 449, 449, 473, 473, 519, 519, 545, 545, 572, 572, 597, 597, 603, 603, 616, 616]}, "dispersion_cm-1": {"(ζ, 0, 0)": {"ζ = 0": [0, 0, 0, 111, 120, 124, 128, 148, 154, 155, 159, 162, 163, 175, 177, 178, 188, 189, 192, 196, 198, 199, 221, 230, 235, 237, 238, 252, 253, 261, 263, 275, 275, 281, 301, 302, 314, 329, 337, 343, 346, 352, 354, 362, 388, 398, 404, 405, 409, 423, 458, 459, 462, 494, 518, 521, 535, 545, 546, 564, 575, 578, 581, 589, 604, 642], "ζ = 1/2*": [59, 70, 94, 96, 117, 118, 129, 139, 148, 151, 156, 167, 173, 176, 180, 181, 184, 190, 192, 195, 200, 204, 217, 219, 220, 232, 247, 248, 255, 257, 266, 270, 276, 294, 295, 305, 313, 337, 341, 343, 357, 357, 363, 370, 387, 388, 396, 399, 417, 419, 457, 459, 469, 484, 528, 529, 539, 545, 551, 560, 572, 572, 585, 607, 622, 635], "ζ = 1": [75, 75, 91, 112, 119, 124, 127, 132, 144, 153, 165, 166, 167, 168, 179, 179, 189, 190, 199, 204, 211, 211, 216, 222, 231, 231, 234, 238, 251, 252, 268, 268, 274, 279, 295, 303, 309, 317, 342, 354, 363, 364, 370, 373, 383, 389, 395, 396, 412, 429, 455, 463, 465, 478, 529, 531, 536, 536, 563, 567, 567, 580, 599, 608, 618, 637]}, "(0, ζ, 0)": {"ζ = 0": [0, 0, 0, 111, 120, 124, 128, 148, 154, 155, 159, 162, 163, 175, 177, 178, 188, 189, 192, 196, 198, 199, 221, 230, 235, 237, 238, 252, 253, 261, 263, 275, 275, 281, 301, 302, 314, 329, 337, 343, 346, 352, 354, 362, 388, 398, 404, 405, 409, 423, 458, 459, 462, 494, 518, 521, 535, 545, 546, 564, 575, 578, 581, 589, 604, 642], "ζ = 1/2*": [52, 56, 92, 97, 107, 123, 132, 138, 146, 150, 162, 162, 171, 178, 178, 179, 187, 189, 195, 202, 204, 210, 217, 224, 226, 232, 232, 251, 256, 260, 262, 269, 285, 287, 291, 299, 314, 319, 342, 343, 352, 357, 363, 375, 381, 392, 396, 403, 412, 426, 454, 463, 463, 485, 520, 523, 543, 543, 556, 561, 570, 580, 589, 605, 608, 641], "ζ = 1": [75, 75, 91, 112, 119, 124, 127, 132, 144, 153, 165, 166, 167, 168, 179, 179, 189, 190, 199, 204, 211, 211, 216, 222, 231, 231, 234, 238, 251, 252, 268, 268, 274, 279, 295, 303, 309, 317, 342, 354, 363, 364, 370, 373, 383, 389, 395, 396, 412, 429, 455, 463, 465, 478, 529, 531, 536, 536, 563, 567, 567, 580, 599, 608, 618, 637]}, "(0, 0, ζ)": {"ζ = 0": [0, 0, 0, 111, 120, 124, 128, 148, 154, 155, 159, 162, 163, 175, 177, 178, 188, 189, 192, 196, 198, 199, 221, 230, 235, 237, 238, 252, 253, 261, 263, 275, 275, 281, 301, 302, 314, 329, 337, 343, 346, 352, 354, 362, 388, 398, 404, 405, 409, 423, 458, 459, 462, 494, 518, 521, 535, 545, 546, 564, 575, 578, 581, 589, 604, 642], "ζ = 1/4*": [43, 49, 84, 107, 123, 127, 129, 142, 150, 155, 160, 162, 166, 173, 175, 180, 182, 188, 189, 200, 207, 209, 217, 221, 231, 236, 240, 247, 254, 259, 264, 277, 278, 281, 301, 301, 308, 326, 328, 328, 350, 356, 356, 374, 390, 393, 396, 401, 425, 432, 454, 457, 462, 491, 524, 527, 534, 545, 556, 563, 574, 580, 582, 589, 615, 638], "ζ = 1/2": [81, 81, 99, 99, 127, 127, 142, 142, 150, 150, 161, 161, 164, 164, 178, 178, 185, 185, 198, 198, 204, 204, 222, 222, 231, 231, 234, 234, 259, 259, 274, 274, 282, 282, 299, 299, 310, 310, 322, 322, 359, 359, 371, 371, 390, 390, 393, 393, 437, 437, 451, 451, 476, 476, 531, 531, 540, 540, 566, 566, 573, 573, 589, 589, 628, 628]}}, "density_of_states": {"bin_width_cm-1": 40, "percent_of_modes": [0, 2, 6, 9, 13, 12, 9, 7, 6, 9, 3, 6, 1, 7, 7, 4, 0]}, "mean_frequency_cm-1": 316, "mean_frequency_by_element_cm-1": {"Ca": 207, "Cu": 211, "Rh": 268, "O": 396}, "debye_temperature_of_the_mean_frequency_K": 606, "widest_gap_cm-1": 21, "branch_groups": [{"branches": 54, "range_cm-1": [0, 494], "kinetic_energy_percent": {"O": 47, "Ca": 33, "Cu": 11}}, {"branches": 12, "range_cm-1": [515, 642], "kinetic_energy_percent": {"O": 90}}], "zero_point_energy_meV_per_atom": 58.8, "vibrational_free_energy_meV_per_atom": {"50 K": 59, "100 K": 57, "200 K": 48, "298 K": 31, "600 K": -60, "1000 K": -237}, "vibrational_entropy_J_per_K_mol_atoms": {"50 K": 0.9, "100 K": 4.5, "200 K": 13.2, "298 K": 20.6, "600 K": 36.0, "1000 K": 48.3}, "isochoric_heat_capacity_J_per_K_mol_atoms": {"50 K": 2.5, "100 K": 8.5, "200 K": 16.5, "298 K": 20.2, "600 K": 23.5, "1000 K": 24.4}, "isochoric_specific_heat_at_298_K_J_per_g_K": 0.58, "mean_on_site_force_constant_N_per_m": {"Ca": 111, "Cu": 218, "Rh": 595, "O": 168}, "rms_displacement_along_one_axis_at_298_K_Å": {"Ca": 0.081, "Cu": 0.078, "Rh": 0.059, "O": 0.088}, "rms_displacement_along_one_axis_at_0_K_Å": {"Ca": 0.048, "Cu": 0.041, "Rh": 0.03, "O": 0.058}, "rms_displacement_by_axis_at_298_K_Å": {"Ca": {"a": 0.081, "b": 0.082, "c": 0.079}, "Cu": {"a": 0.071, "b": 0.092, "c": 0.069}, "Rh": {"a": 0.059, "b": 0.062, "c": 0.054}, "O": {"a": 0.085, "b": 0.097, "c": 0.081}}}, "structure": {"cell": {"a": 8.927, "b": 9.236, "c": 6.451, "beta": 90.76}, "sites": [["Ca", "4e", 0, 0.1015, 0.25], ["Ca", "8f", 0.1891, 0.4242, 0.3769], ["Cu", "4e", 0, 0.688, 0.25], ["Rh", "4c", 0.25, 0.25, 0], ["O", "8f", 0.0538, 0.3461, 0.0433], ["O", "8f", 0.142, 0.0686, 0.9337], ["O", "8f", 0.2153, 0.3171, 0.7051]], "relaxed_in": "r²SCAN", "starting_structure": "a measured one from the Crystallography Open Database"}, "ground_state": {"method": "r²SCAN", "program": "dft", "energy_above_hull_meV_per_atom": 20, "magnetic_order": "ferrimagnetic"}, "notes_on_the_results": {"notes": ["With so small a gap the electrons are smeared by 0.15 eV, as a metal's are, which can put some of them across it.", "The band gap in r²SCAN is too small for Born charges, so the LO–TO splitting is left out near Γ, and the top of each band of modes may be too low. So may the highest frequency, and any gap between the bands may be too wide or not be real.", "The zone's boundary is listed only where a wave doubles the cell. The softest mode there has 30% of its kinetic energy on Cu, 27% on Ca, 24% on O and 19% on Rh.", "The remaining notes are on the crystal's structure and ground state.", "Without a U, the gap in r²SCAN of a compound with moments on an open d shell can be several times too narrow.", "The ground state leaves out spin–orbit coupling, which is strong on Rh, and can change or remove the moments, and with them the order and any gap."]}, "run_times": {"this_property": ["r²SCAN single point, 161 runs (spin-polarised): from 44 s (22 atoms, 192 k-points) to 6.0 min (44 atoms, 96 k-points) on 16 vCPUs (AMD EPYC), summing to 7.5 h.", "phonopy, phonon spectrum and thermal properties from given force constants (22 atoms): 4 s on 4 vCPUs (Intel Xeon).", "phonopy, phonon density of states from given force constants (22 atoms): 3 s on 4 vCPUs (Intel Xeon).", "phonopy, phonon dispersion from given force constants (22 atoms): 1 s on 4 vCPUs (Intel Xeon).", "Together these used 119 vCPU-hours."]}}